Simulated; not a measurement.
{"formula": "RbCd(SO4)2", "space_group": "P-3", "property": "magnetic ground state among collinear orders", "method": {"name": "r²SCAN", "program": "dft", "known_error": "On oxides and halides that come out as metals without a U in our tests, it told rightly whether a magnet has a net moment or is an antiferromagnet in 25 of 44, and gave moments to 32 of 38 that have no magnetic order. Its competing phases and elements may have used any of our builds. Put on one zero, their energies agreed within 0.13 meV per atom in nine of ten, but about one magnetic run in fifty ended in another state."}, "notes": ["The moments are spins alone, and a site's is that within a sphere whose radius is about 0.4 of its atom's shortest bond.", "A label such as O1 counts that element's sites, in the structure's order.", "Without a U, r²SCAN can turn an insulating oxide or halide with moments into a metal.", "r²SCAN can give a metal moments that are too large, or that the real one lacks, and can choose the wrong order."], "caution": "Some of these results are doubtful; see the notes after them.", "structure": {"cell": {"a": 4.98, "c": 8.556}, "sites": [["Rb", "1a", 0, 0, 0], ["Cd", "1b", 0, 0, 0.5], ["S", "2d", "1/3", "2/3", 0.2764], ["O", "2d", "1/3", "2/3", 0.1056], ["O", "6g", 0.0596, 0.3799, 0.3351]], "relaxed_in": "r²SCAN", "starting_structure": "a calculated one from the Alexandria database"}, "values": {"magnetic_order": "ferromagnetic", "kind_of_order_is_decided_in_this_method": false, "net_moment_μB_per_formula_unit": 1.0, "magnetisation_T": 0.063, "site_moments_μB": {"Cd": 0.04, "O1": 0.06, "O2": 0.11}, "spin_polarisation_at_fermi_level_percent": -100, "whole_band_gap_of_the_insulating_spin_eV": 5.57, "list_of_orders": [{"order": "parallel spins", "energy_meV_per_magnetic_atom": 0}, {"order": "no moments", "energy_meV_per_magnetic_atom": 9.3}]}, "ground_state": {"method": "r²SCAN", "program": "dft", "energy_above_hull_meV_per_atom": 82}, "notes_on_the_results": {"notes": ["By their coarse meshes of k-points, the list's energies can be several meV off.", "The polarisation is averaged over about 0.1 eV, and is negative since it favours the minority spin.", "The magnetic order is undecided, since a rougher run with opposed spins, which are slight within the atomic spheres, ended near or below parallel spins and wasn't followed up. The values are for the lowest of the other states.", "No state is clearly lower than this one, of those found from seven collinear starts. The list's distances and energies, per O, are from rougher runs with fewer k-points, on the structure relaxed from parallel spins. With the two compared states relaxed and with the full k-points, the best other state lies 9.1 meV per O higher. One rougher run, whose opposed spins are slight within the atomic spheres, ended 0.9 meV per O above parallel spins, and isn't counted among the other states. So parallel spins may lead by less or not at all.", "The ground state's Fermi level lies about 0.1 eV below a gap of about 5.2 eV, with 1 hole between them for every 12 atoms. It is a half-metal, with its gap in the majority spin."]}}